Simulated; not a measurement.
{"formula": "Ti4Fe8GeSi3", "space_group": "R-3m", "property": "Bader charges", "method": {"name": "r²SCAN, with Bader's analysis of the density", "program": "our DFT code", "known_error": "In our tests on over 100 crystals, our DFT code's and VASP's mean charges of an element differed by 0.01 e in the median, and by about 0.3 e at most, in perchlorates, where our DFT code's match a calculation with all the electrons."}, "notes": ["Sites are numbered by element in the order of the structure's list, and are given only where an element's atoms differ by 0.05 e or more.", "A Bader charge is not an oxidation state: in a salt it's usually smaller, and in an alloy it also counts how the atoms share the space.", "Our own script averages the atoms' charges, and gives any maximum of the density on a bond between two like atoms of a non-metal or metalloid to those atoms.", "The remaining notes are on the crystal's structure and ground state.", "r²SCAN puts the magnetic metals Cr, Fe and Co too low in energy beside many of their compounds, so one that has been made can seem unstable, most of all where that element is among its competing phases.", "In an intermetallic compound, boride, carbide or silicide of a transition metal, the gap in r²SCAN can be too wide as well as too narrow."], "values": {"mean_charges_e": {"Ti": 1.34, "Fe": -0.54, "Ge": -0.38, "Si": -0.21}, "charges_of_unlike_sites_e": {"Fe1": -0.54, "Fe2": -0.57, "Fe3": -0.51, "Fe4": -0.56}, "mean_basin_volumes_Å3": {"Ti": 8.5, "Fe": 12.1, "Ge": 13.8, "Si": 12.6}}, "structure": {"cell": {"a": 4.007, "c": 39.273}, "sites": [["Ti", "6c", 0, 0, 0.1253], ["Ti", "6c", 0, 0, 0.3756], ["Fe", "6c", 0, 0, 0.0636], ["Fe", "6c", 0, 0, 0.1874], ["Fe", "6c", 0, 0, 0.3116], ["Fe", "6c", 0, 0, 0.4378], ["Ge", "3a", 0, 0, 0], ["Si", "3b", 0, 0, 0.5], ["Si", "6c", 0, 0, 0.2495]], "relaxed_in": "r²SCAN", "starting_structure": "a guess, made by putting other elements into another crystal's structure, and relaxing or resizing it with learned potentials"}, "ground_state": {"method": "r²SCAN", "program": "our DFT code", "energy_above_hull_meV_per_atom": 25, "magnetic_order": "none"}, "run_times": {"this_property": ["Our DFT code, r²SCAN single point with Bader charges (16 atoms, 256 k-points): 60 s on 4 vCPUs (AMD EPYC)."]}}